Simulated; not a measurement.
{"material": "Lu₃Si₅ on GaSb(001)", "family": "semiconductors under one contact", "design": {"semiconductor": "GaSb", "face": "(001)", "contact": "Lu3Si5"}, "name": "Lu₃Si₅ on GaSb(001)", "semiconductor": "GaSb", "semiconductor_face": "(001)", "contact": "Lu3Si5", "contact_structure": "AlB₂ type with ordered vacancies", "contact_space_group": "P-62m", "spin": "none, so any magnetic order is left out", "terminating_element": null, "segregated_element": null, "method": "Periodic cells of alternating semiconductor and contact, each with two interfaces and its own orientation of the contact, which takes the strain. The learned potential PET-MAD chose each cell's endings and arrangement. Our DFT code then relaxed all but the semiconductor's middle in r²SCAN (PAW, 480 eV). A barrier joins r²SCAN's Fermi level to the bulk's HSE06 band edges through the electrostatic potential in that middle, with spin–orbit coupling in the valence edge. It and the interface energy are means of the cell's two interfaces. The interface energy is against the bulk semiconductor and the strained contact, whose strain energy is the learned potential's, at the chemical potentials given, which are in the middle of any range that is left free, and against the pure element for any added atoms. That with no reservoir has each cell at the potentials that favour it least, of those that the two crystals allow. A relaxation has settled once its forces are under 0.12 eV/Å and the next step promises under 0.03 eV, or once they are under 0.35 eV/Å and two steps have gained under 0.03 eV.", "check_against_measurements": {"summary": "The calculated electron barriers were compared with 84 published values, for cleanly laid metals and a few silicides on 16 semiconductors, and their difference between two semiconductors under one contact was 0.42 eV off (root mean square), or 0.38 eV without two partly finished cases. Diamond, SiC, GaN and ZnO were then set aside, as their barriers had been 0.6 to 1.2 eV off in separate checks of changing the contact, and on the other eleven it was 0.30 eV off, against 0.58 eV for predicting none, with barriers that were 0.16 eV too low on average, and nearly 0.4 eV on ZnS, ZnTe and CdTe. The difference between two contacts on one III–V crystal was worse than predicting none, and so was that between two nitrides or other such compounds on Si or Ge. On Ge, counting a later comparison, six of the seven contacts that were calculated under 0.35 eV measure 0.49 to 0.60. The ordered alloys, InAs, GaSb, AlSb, AlP, BP, BAs, BeTe, CdSe, the polar faces of CdS, compound contacts on any of these but Si and Ge, hole barriers, interface energies and the effect of changing the face are unchecked.", "properties": {"electron barrier": {"bar": "missed, with an error in a change of 0.42 eV, against a bar of 0.40 and 1.50 for predicting no change, once two partly finished cases are counted", "least_change_taken_as_resolved": "0.45 eV"}}, "failed": {"a barrier's change between two contacts on one III–V crystal": "an error in a change of 0.22 eV, against a bar of 0.40 and 0.17 for predicting no change", "a barrier's change between two nitrides or other such compounds on Si or Ge": "an error in a change of 0.36 eV, against a bar of 0.40 and 0.26 for predicting no change"}}, "known_limit": "Where our DFT code holds a lanthanide's 4f shell in the core, it uses pslibrary's PAW files with an added f projector. That projector was set by agreement with VASP, so a repeat in VASP isn't wholly independent.", "notes": ["with one cell, the barrier is that of the arrangement found, and another search could give a different one", "the 4f electrons of Lu are held in the core, as for a trivalent atom", "every interface is clean and at 0 K; the search lets the outer 3 to 4 Å of each crystal mix, which for a reactive metal can take up most or all of the contact, as that may be only 11 Å thick", "the search is short and can miss the lowest arrangement, and the barriers have no image lowering or band bending", "the k-mesh is shifted to leave out the zone's centre, so states at a band's very edge aren't sampled; a negative barrier means that the Fermi level lies in the band, and its size is rough", "VASP supplied the band edges' small steps from the k-mesh to the true extrema, and the spin–orbit shift"], "caution": "Some of these results are doubtful; see the notes after them.", "electron_barrier_eV": 0.24, "hole_barrier_eV": 0.3, "hse06_band_gap_eV": 0.54, "interface_energy_J_per_m2": 0.42, "interface_energy_with_no_reservoir_J_per_m2": 0.88, "values_are": "means over the cells", "cells_without_a_result": 0, "barrier_standard_error_eV": 0.14, "barrier_standard_error_is": "from the 0.14 eV by which such a contact's cells usually scatter", "chemical_potentials_against_the_elements_eV": {"Ga": -0.23, "Sb": -0.23, "Lu": -0.87, "Si": -0.52}, "cells": [{"contact_face": "(10-10)", "contact_strains_percent": [0.7, -4.9], "area_angstrom2": 75.2, "formula": "Ga33Lu30Sb36Si43", "electron_barrier_eV": 0.24, "hole_barrier_eV": 0.3, "interface_energy_J_per_m2": 0.42, "rough_electron_barriers_at_the_semiconductors_upper_and_lower_faces_from_the_field_in_its_middle_eV": [0.32, 0.15], "k_mesh": [4, 2, 1], "largest_force_eV_per_angstrom": 0.05, "relaxation_settled": true, "thickest_mixed_layer_angstrom": 0.9, "contact_atoms": 73, "contact_atoms_over_3.6_angstrom_from_the_semiconductors": 54, "structure_from_the_learned_potential": {"lattice_angstrom": [[4.336, 4.336, 0.0], [-8.672, 8.672, 0.0], [0.146, -1.862, 44.929]], "species": ["Lu", "Lu", "Lu", "Si", "Si", "Si", "Si", "Si", "Si", "Lu", "Lu", "Lu", "Ga", "Lu", "Si", "Si", "Sb", "Sb", "Sb", "Sb", "Ga", "Ga", "Ga", "Ga", "Sb", "Sb", "Sb", "Sb", "Ga", "Ga", "Ga", "Ga", "Sb", "Sb", "Sb", "Sb", "Ga", "Ga", "Ga", "Ga", "Sb", "Sb", "Sb", "Sb", "Ga", "Ga", "Ga", "Ga", "Sb", "Sb", "Sb", "Sb", "Ga", "Ga", "Ga", "Ga", "Sb", "Sb", "Sb", "Sb", "Ga", "Ga", "Ga", "Ga", "Sb", "Sb", "Sb", "Sb", "Ga", "Ga", "Ga", "Ga", "Sb", "Sb", "Sb", "Sb", "Ga", "Ga", "Ga", "Ga", "Sb", "Sb", "Sb", "Sb", "Lu", "Lu", "Lu", "Lu", "Si", "Si", "Lu", "Si", "Si", "Si", "Si", "Lu", "Lu", "Lu", "Si", "Si", "Si", "Si", "Si", "Lu", "Lu", "Lu", "Si", "Si", "Si", "Si", "Si", "Si", "Si", "Si", "Si", "Lu", "Lu", "Lu", "Lu", "Lu", "Lu", "Si", "Si", "Si", "Si", "Si", "Si", "Lu", "Lu", "Lu", "Si", "Si", "Si", "Si", "Si", "Si", "Si", "Si", "Si", "Lu", "Lu", "Lu"], "cartesian_positions_angstrom": [[-6.257, 10.926, -17.7], [-3.464, 8.086, -17.556], [-0.503, 5.113, -17.518], [2.293, 5.09, -17.344], [-3.518, 10.864, -17.312], [-0.686, 7.869, -17.066], [-3.372, 5.237, -16.98], [-0.339, 2.377, -17.034], [-6.203, 8.169, -17.024], [-8.51, 8.716, -15.563], [-5.783, 5.826, -15.487], [-2.687, 2.874, -15.485], [1.675, 3.628, -15.382], [-2.098, 6.604, -14.881], [-4.018, 8.634, -14.645], [-0.342, 4.456, -14.395], [-4.309, 10.903, -13.334], [-0.112, 2.07, -13.213], [-4.332, 6.581, -12.935], [0.077, 6.603, -12.88], [-6.506, 10.831, -11.683], [-2.306, 10.853, -11.548], [-2.049, 2.116, -11.407], [-2.153, 6.536, -11.391], [-6.526, 8.703, -10.047], [2.182, 4.249, -9.991], [-2.171, 8.732, -9.95], [-2.149, 4.323, -9.942], [-4.371, 8.688, -8.458], [-8.658, 8.665, -8.453], [0.026, 4.324, -8.422], [-4.331, 4.352, -8.417], [-0.002, 2.153, -6.905], [0.005, 6.504, -6.907], [-4.337, 6.526, -6.908], [-4.336, 10.843, -6.909], [-6.504, 6.504, -5.366], [2.168, 2.168, -5.366], [-2.168, 2.168, -5.366], [-2.168, 6.504, -5.366], [-6.504, 8.672, -3.833], [2.168, 4.336, -3.833], [-2.168, 4.336, -3.833], [-2.168, 8.672, -3.833], [-4.336, 4.336, -2.3], [-4.336, 8.672, -2.3], [0.0, 0.0, -2.3], [0.0, 4.336, -2.3], [-4.336, 6.504, -0.766], [-4.336, 10.84, -0.766], [0.0, 2.168, -0.766], [0.0, 6.504, -0.766], [-2.168, 2.168, 0.766], [-2.168, 6.504, 0.766], [-6.504, 6.504, 0.766], [2.168, 2.168, 0.766], [-2.168, 4.336, 2.3], [-2.168, 8.672, 2.3], [-6.504, 8.672, 2.3], [2.168, 4.336, 2.3], [0.0, 0.0, 3.833], [0.0, 4.336, 3.833], [-4.336, 4.336, 3.833], [-4.336, 8.672, 3.833], [0.0, 2.168, 5.366], [0.0, 6.504, 5.366], [-4.336, 6.504, 5.366], [-4.336, 10.84, 5.366], [-6.501, 6.546, 6.915], [2.17, 2.125, 6.89], [-2.174, 2.212, 6.9], [-2.168, 6.437, 6.898], [2.172, 4.343, 8.347], [-2.199, 8.634, 8.353], [-6.493, 8.695, 8.504], [-2.192, 4.324, 8.539], [4.242, 4.362, 9.948], [-4.537, 4.36, 10.013], [0.152, 4.298, 9.994], [-4.233, 8.682, 10.006], [-4.141, 10.925, 11.488], [0.017, 6.49, 11.71], [-0.021, 2.104, 11.599], [-4.31, 6.517, 11.631], [-2.164, 4.352, 11.872], [-6.292, 8.899, 12.525], [-1.004, 8.261, 14.356], [1.741, 5.599, 14.272], [1.766, 2.718, 14.093], [-3.86, 8.317, 14.134], [-4.038, 11.181, 14.493], [0.192, 0.99, 14.386], [-5.554, 6.718, 14.389], [-2.494, 4.102, 14.529], [-0.47, 6.075, 16.071], [-0.347, 3.234, 16.168], [-3.328, 6.204, 16.205], [-6.166, 9.064, 16.14], [2.488, 3.259, 16.296], [-3.305, 9.048, 16.311], [-0.212, 0.518, 16.759], [-6.044, 6.342, 16.774], [-3.163, 3.386, 16.628], [-1.214, 8.201, 18.131], [-4.132, 11.106, 18.204], [1.649, 5.343, 18.125], [-1.438, 5.112, 18.115], [-4.374, 7.993, 18.174], [1.434, 2.193, 18.166], [-3.114, 3.442, 19.567], [-6.007, 6.322, 19.573], [-0.237, 0.554, 19.575], [-0.413, 6.141, 20.043], [-3.3, 9.021, 20.058], [2.461, 3.261, 20.057], [-3.26, 6.178, 20.14], [-6.16, 9.073, 20.168], [-0.38, 3.299, 20.142], [-1.097, 8.339, 21.81], [-3.994, 11.238, 21.811], [1.784, 5.46, 21.818], [-2.601, 3.955, 21.898], [-5.481, 6.838, 21.898], [0.282, 1.08, 21.899], [-0.965, 5.591, 22.355], [-3.848, 8.476, 22.36], [1.92, 2.709, 22.362], [-3.384, 6.037, 23.792], [-6.293, 8.937, 23.762], [-0.521, 3.178, 23.8], [0.67, 7.235, 23.812], [-2.222, 10.097, 23.772], [3.553, 4.353, 23.788], [-0.975, 5.587, 25.386], [-3.854, 8.475, 25.254], [1.929, 2.714, 25.228], [-2.611, 3.956, 25.695], [-5.487, 6.83, 25.617], [0.295, 1.088, 25.636], [-1.118, 8.34, 25.814], [-3.996, 11.237, 25.742], [1.773, 5.457, 25.806]]}, "structure_relaxed_in_r2scan": {"lattice_angstrom": [[4.336, 4.336, 0.0], [-8.672, 8.672, 0.0], [0.226, -1.881, 44.932]], "species": ["Lu", "Lu", "Lu", "Si", "Si", "Si", "Si", "Si", "Si", "Lu", "Lu", "Lu", "Ga", "Lu", "Si", "Si", "Sb", "Sb", "Sb", "Sb", "Ga", "Ga", "Ga", "Ga", "Sb", "Sb", "Sb", "Sb", "Ga", "Ga", "Ga", "Ga", "Sb", "Sb", "Sb", "Sb", "Ga", "Ga", "Ga", "Ga", "Sb", "Sb", "Sb", "Sb", "Ga", "Ga", "Ga", "Ga", "Sb", "Sb", "Sb", "Sb", "Ga", "Ga", "Ga", "Ga", "Sb", "Sb", "Sb", "Sb", "Ga", "Ga", "Ga", "Ga", "Sb", "Sb", "Sb", "Sb", "Ga", "Ga", "Ga", "Ga", "Sb", "Sb", "Sb", "Sb", "Ga", "Ga", "Ga", "Ga", "Sb", "Sb", "Sb", "Sb", "Lu", "Lu", "Lu", "Lu", "Si", "Si", "Lu", "Si", "Si", "Si", "Si", "Lu", "Lu", "Lu", "Si", "Si", "Si", "Si", "Si", "Lu", "Lu", "Lu", "Si", "Si", "Si", "Si", "Si", "Si", "Si", "Si", "Si", "Lu", "Lu", "Lu", "Lu", "Lu", "Lu", "Si", "Si", "Si", "Si", "Si", "Si", "Lu", "Lu", "Lu", "Si", "Si", "Si", "Si", "Si", "Si", "Si", "Si", "Si", "Lu", "Lu", "Lu"], "cartesian_positions_angstrom": [[-6.358, 10.983, -17.713], [-3.542, 8.096, -17.562], [-0.552, 5.126, -17.561], [2.235, 5.118, -17.404], [-3.621, 10.866, -17.301], [-0.756, 7.908, -17.027], [-3.432, 5.233, -16.971], [-0.445, 2.38, -17.061], [-6.316, 8.185, -17.089], [-8.577, 8.743, -15.54], [-5.852, 5.858, -15.44], [-2.759, 2.847, -15.468], [1.737, 3.89, -15.322], [-2.097, 6.603, -14.857], [-3.983, 8.608, -14.555], [-0.4, 4.392, -14.421], [-4.262, 10.901, -13.341], [-0.08, 2.044, -13.222], [-4.302, 6.552, -12.892], [0.071, 6.497, -12.851], [-6.492, 10.856, -11.705], [-2.296, 10.862, -11.523], [-2.021, 2.088, -11.401], [-2.135, 6.512, -11.356], [-6.501, 8.727, -10.04], [2.219, 4.234, -9.964], [-2.147, 8.723, -9.939], [-2.133, 4.296, -9.928], [-4.355, 8.683, -8.457], [-8.626, 8.667, -8.443], [0.045, 4.312, -8.42], [-4.316, 4.341, -8.41], [0.004, 2.151, -6.894], [0.005, 6.495, -6.902], [-4.333, 6.521, -6.904], [-4.33, 10.84, -6.905], [-6.504, 6.504, -5.366], [2.168, 2.168, -5.366], [-2.168, 2.168, -5.366], [-2.168, 6.504, -5.366], [-6.504, 8.672, -3.833], [2.168, 4.336, -3.833], [-2.168, 4.336, -3.833], [-2.168, 8.672, -3.833], [-4.336, 4.336, -2.3], [-4.336, 8.672, -2.3], [0.0, 0.0, -2.3], [0.0, 4.336, -2.3], [-4.336, 6.504, -0.766], [-4.336, 10.84, -0.766], [0.0, 2.168, -0.766], [0.0, 6.504, -0.766], [-2.168, 2.168, 0.766], [-2.168, 6.504, 0.766], [-6.504, 6.504, 0.766], [2.168, 2.168, 0.766], [-2.168, 4.336, 2.3], [-2.168, 8.672, 2.3], [-6.504, 8.672, 2.3], [2.168, 4.336, 2.3], [0.0, 0.0, 3.833], [0.0, 4.336, 3.833], [-4.336, 4.336, 3.833], [-4.336, 8.672, 3.833], [0.0, 2.168, 5.366], [0.0, 6.504, 5.366], [-4.336, 6.504, 5.366], [-4.336, 10.84, 5.366], [-6.49, 6.568, 6.914], [2.165, 2.115, 6.888], [-2.173, 2.209, 6.898], [-2.172, 6.429, 6.898], [2.17, 4.336, 8.319], [-2.186, 8.643, 8.317], [-6.497, 8.7, 8.514], [-2.21, 4.316, 8.536], [4.226, 4.346, 9.944], [-4.572, 4.353, 10.042], [0.158, 4.295, 9.973], [-4.207, 8.702, 9.972], [-4.129, 10.919, 11.5], [0.026, 6.449, 11.73], [-0.045, 2.089, 11.598], [-4.216, 6.558, 11.595], [-2.164, 4.318, 11.841], [-6.302, 8.899, 12.533], [-1.02, 8.26, 14.438], [1.743, 5.625, 14.299], [1.753, 2.72, 14.117], [-3.868, 8.31, 14.159], [-4.042, 11.186, 14.519], [0.187, 0.993, 14.402], [-5.557, 6.703, 14.392], [-2.541, 4.089, 14.536], [-0.425, 6.112, 16.145], [-0.349, 3.251, 16.142], [-3.324, 6.204, 16.193], [-6.17, 9.069, 16.142], [2.478, 3.265, 16.321], [-3.308, 9.044, 16.334], [-0.217, 0.517, 16.772], [-6.048, 6.338, 16.766], [-3.144, 3.413, 16.728], [-1.238, 8.181, 18.158], [-4.162, 11.081, 18.213], [1.626, 5.316, 18.159], [-1.452, 5.091, 18.127], [-4.373, 7.994, 18.188], [1.443, 2.21, 18.181], [-3.117, 3.438, 19.606], [-6.004, 6.33, 19.582], [-0.233, 0.563, 19.589], [-0.415, 6.142, 20.044], [-3.3, 9.033, 20.068], [2.466, 3.265, 20.068], [-3.24, 6.199, 20.205], [-6.143, 9.092, 20.233], [-0.361, 3.319, 20.212], [-1.074, 8.361, 21.757], [-3.975, 11.258, 21.768], [1.799, 5.486, 21.765], [-2.602, 3.96, 21.91], [-5.481, 6.839, 21.897], [0.281, 1.079, 21.904], [-0.974, 5.587, 22.322], [-3.858, 8.472, 22.345], [1.912, 2.706, 22.348], [-3.412, 6.021, 23.806], [-6.312, 8.914, 23.767], [-0.544, 3.155, 23.804], [0.693, 7.267, 23.814], [-2.18, 10.13, 23.772], [3.562, 4.378, 23.783], [-0.983, 5.578, 25.403], [-3.842, 8.478, 25.245], [1.921, 2.71, 25.211], [-2.604, 3.956, 25.692], [-5.477, 6.848, 25.608], [0.296, 1.081, 25.626], [-1.106, 8.352, 25.896], [-3.987, 11.245, 25.785], [1.773, 5.461, 25.877]]}}], "notes_on_the_results": {"notes": ["at electron barriers under 0.20 eV the Fermi level is inside r²SCAN's own conduction band, whose electrons may hold the barrier up", "the search could add or remove atoms at the chemical potentials given, as if from a reservoir, and the interface energy includes what that gained; had the two crystals been their only source, with pure elements left over, the same cells would give 0.88 J/m², or less if those elements reacted in turn", "the calculated gap is 0.2 to 0.4 eV narrower than the measured one"]}, "run_times": ["structure search with the learned potential PET-MAD (142 atoms): 696 s on 16 vCPUs (AMD EPYC).", "r²SCAN relaxation in our DFT code (142 atoms): 1,707 s on 16 vCPUs (AMD EPYC).", "r²SCAN single point in our DFT code (142 atoms): 440 s on 16 vCPUs (AMD EPYC)."]}